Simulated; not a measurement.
{"formula": "Ba4Ir2Ga3", "space_group": "C2/m", "property": "plasma frequency and Fermi velocity", "method": {"name": "r²SCAN", "program": "The DFT code and BoltzTraP2 26.3.1", "known_error": "In our tests on 28 metals, its plasma frequencies missed the measured ones by 13% in the median and were mostly too high, most of all in the magnets Fe and FeSn, at 1.7 and 2.6 times the measured."}, "notes": ["BoltzTraP2 interpolated the bands from 4469 irreducible k-points. The sums over the Fermi surface are at 300 K, without spin–orbit coupling. The plasma frequency is Drude's, unscreened. All electrons are taken to have one mean free path λ, which isn't calculated. Correlations that make electrons heavier are left out.", "These are the figures of the magnetic order that is given, and can change much with that order."], "caution": "The crystal's structure or ground state is in some doubt; see the notes after the results.", "structure": {"cell": {"a": 17.213, "b": 4.103, "c": 8.025, "beta": 110.91}, "sites": [["Ba", "4i", 0.2252, 0, 0.1832], ["Ba", "4i", 0.4208, 0, 0.5927], ["Ir", "4i", 0.4256, 0, 0.0611], ["Ga", "2a", 0, 0, 0], ["Ga", "4i", 0.0956, 0, 0.7713]], "relaxed_in": "r²SCAN", "starting_structure": "a calculated one from the Alexandria database"}, "values": {"plasma_frequency_eV": 2.53, "rms_fermi_velocity_1e5_m_per_s": 3.76, "resistivity_times_mean_free_path_1e-16_ohm_m2": 31.0, "lowest_plasma_frequency_eV": 2.02, "highest_plasma_frequency_eV": 3.29, "resistivity_times_mean_free_path_along_best_axis_1e-16_ohm_m2": 20.2, "resistivity_times_mean_free_path_along_worst_axis_1e-16_ohm_m2": 43.6, "spin_polarisation_of_current_percent": 16}, "ground_state": {"method": "r²SCAN", "program": "dft", "energy_above_hull_meV_per_atom": 55, "magnetic_order": "ferromagnetic", "kind_of_order_is_decided_in_this_method": false}, "notes_on_the_results": {"notes": ["The plasma frequency is 3.29 eV along b, 2.07 at 12° from [10−1] and 2.02 at 30° from [101], with a root mean square of 2.53.", "The resistivity times λ is 20.2 × 10⁻¹⁶ Ω m² along b, 41.2 at 9° from a and 43.6 at 9° from the normal to the ab plane, with a harmonic mean of 31.0.", "The mean plasma frequency is 1.93 eV for the majority spin and 1.64 eV for the minority spin, which add in squares. In these sums the two spins have 0.28 and 0.23 states per eV and atom, with root-mean-square velocities of 3.90 and 3.58 × 10⁵ m/s. With one relaxation time, the current's spin polarisation is 16%, in favour of the majority spin.", "The remaining notes are on the crystal's structure and ground state.", "The magnetic order is undecided, since no order with opposed spins was tried. DFT often gives a metal weak moments that the real one lacks, so this one's may not be real."]}, "run_times": {"this_property": ["r²SCAN single point with band energies, 14 runs (9 atoms, 405 k-points, spin-polarised): from 41 s (bands at 614 k-points) to 2.9 min (bands at 320 k-points) on 16 vCPUs, summing to 26 min.", "BoltzTraP2, band interpolation and Boltzmann transport, 4 runs (9 atoms, 12 bands): from 2 s (86 irreducible k-points) to 8 s (1,594 irreducible k-points) on 4 vCPUs (AMD EPYC), summing to 16 s.", "BoltzTraP2, band interpolation and Boltzmann transport (9 atoms, 12 bands, 4,469 irreducible k-points): 66 s on 32 vCPUs (AMD EPYC).", "Together these used 7.6 vCPU-hours."]}}